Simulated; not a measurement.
{"formula": "Sc2ZrNi9", "space_group": "R-3m", "property": "relaxed structure and formation energy", "method": {"name": "r²SCAN", "program": "dft", "known_error": "On magnetic metals in our tests, it missed measured formation enthalpies by 0.08 eV per atom and volumes by 2% on average. Its competing phases and elements may have used any of our builds. Put on one zero, their energies agreed within 0.13 meV per atom in nine of ten, but about one magnetic run in fifty ended in another state."}, "notes": ["A learned potential took the relaxation's first steps, and DFT finished it. No distortion of lower symmetry was looked for, except any that an order of spins or orbitals brings, so the crystal may be unstable against one.", "The hull is built from a list of measured and predicted phases of these elements, in the same method. Most of those were relaxed by a learned potential and then loosely by DFT, which in a few left the potential's cell as it was.", "In our tests the cohesive energies of 22 transition metals missed by 0.4 eV per atom on average, and a compound carries its elements' errors in proportion.", "The states at the Fermi level are averaged over about 0.1 eV.", "A label such as Ni1 counts that element's sites, in the structure's order.", "The formation energy is relative to hcp Sc (ferromagnetic in r²SCAN, unlike the real metal; the moments lower that metal by about 40 meV per Sc atom), ω-Zr (lower in r²SCAN than its usual form) and ferromagnetic fcc Ni."], "caution": "Some of these results are doubtful; see the notes after them.", "values": {"formation_energy_eV_per_atom": -0.405, "energy_above_hull_meV_per_atom": 12, "cohesive_energy_eV_per_atom": 5.04, "band_gap_eV": 0.0, "states_at_fermi_level_per_eV_per_atom": 0.85, "unenhanced_sommerfeld_coefficient_mJ_per_K2_per_mol_of_atoms": 2.0, "density_g_per_cm3": 7.62, "volume_Å3_per_atom": 12.88, "magnetic_order": "ferromagnetic", "kind_of_order_is_decided_in_this_method": false, "net_moment_μB_per_formula_unit": 1.37, "dimensions_of_bonding": 3, "is_polar": false, "nearest_neighbours_Å": {"Ni–Ni": 2.36, "Sc–Ni": 2.72, "Zr–Ni": 2.75}, "neighbours": {"Sc": "12 Ni (6 at 2.72, 3 at 2.83 and 3 at 2.94 Å), 3 Sc at 3.04 Å and 1 Zr at 3.28 Å", "Zr": "18 Ni (6 at 2.75 and 12 at 3.09 Å) and 2 Sc at 3.28 Å", "Ni1": "6 Ni at 2.40 Å and 6 Sc at 2.83 Å [icosahedron]", "Ni2": "9 Ni (6 at 2.40 and 3 at 2.75 Å) and 3 Zr at 2.75 Å", "Ni3": "7 Ni (2 at 2.36, 3 at 2.40 and 2 at 2.41 Å), 3 Sc (2 at 2.72 and 1 at 2.94 Å) and 2 Zr at 3.09 Å [icosahedron]"}, "lowest_mixture_of_other_formulas": [{"formula": "ScNi3", "space_group": "R-3m", "share_of_atoms": 0.556, "formation_energy_eV_per_atom": -0.401, "structure_is_by_analogy": true}, {"formula": "ScZr3Ni12", "space_group": "P-6m2", "share_of_atoms": 0.444, "formation_energy_eV_per_atom": -0.438, "structure_is_from": "our own calculations"}], "energy_above_that_mixture_meV_per_atom": 12}, "structure": {"cell": {"a": 4.768, "c": 23.543}, "sites": [["Sc", "6c", 0, 0, 0.1392], ["Zr", "3a", 0, 0, 0], ["Ni", "3b", 0, 0, 0.5], ["Ni", "6c", 0, 0, 0.3338], ["Ni", "18h", 0.1652, 0.8348, 0.2497]], "relaxed_in": "r²SCAN", "before_relaxation": {"source": "a calculated one from the Alexandria database", "space_group": "R-3m", "cell": {"a": 4.812, "c": 23.804}, "sites": [["Sc", "6c", 0, 0, 0.1393], ["Zr", "3a", 0, 0, 0], ["Ni", "3b", 0, 0, 0.5], ["Ni", "6c", 0, 0, 0.3336], ["Ni", "18h", 0.1654, 0.8346, 0.2495]]}}, "notes_on_the_results": {"notes": ["Another structure of this formula, one from Alexandria in space group P6_3/mmc, lies 2 meV per atom above the crystal, which counts as a tie, and has nearly the same volume.", "The magnetic order is undecided, since the lowest states are too close to rank with confidence. DFT often gives a metal weak moments that the real one lacks, so this one's may not be real."]}, "run_times": {"relaxation_and_ground_state": ["The learned potential PET-OMat, first guess at the structure, which DFT may not use (12 atoms): 9 s on 4 vCPUs (AMD EPYC).", "r²SCAN single point, 9 runs (12 atoms): from 12 s (256 k-points, light settings) to 45 s (784 k-points) on 4 vCPUs (Intel Xeon), summing to 4.1 min.", "r²SCAN single point (12 atoms, 784 k-points, spin-polarised): 23 s on 16 vCPUs (Intel Xeon).", "r²SCAN relaxation, 2 runs (12 atoms, 256 k-points): 12 s (4 steps) and 22 s (spin-polarised, 5 steps) on 16 vCPUs (Intel Xeon).", "r²SCAN single point with band energies (12 atoms, 784 k-points, bands at 154 k-points, spin-polarised): 44 s on 16 vCPUs (Intel Xeon).", "Together these used 44 vCPU-minutes."]}}